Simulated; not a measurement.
{"formula": "Y6C2AsSe3", "space_group": "C2/m", "property": "optical response and colour of a metal", "method": {"name": "r²SCAN", "program": "dft", "known_error": "In our tests on 21 metals, its reflectance near 633 nm missed the measured one by 4 percentage points in the median, but by 19 to 28 in copper, TiN and AuAl₂, and in an earlier test by 38 in VN."}, "notes": ["The spectrum is that of independent particles, without local fields or spin–orbit coupling. The free electrons' damping isn't calculated, but taken as 0.1 eV. The transitions between bands are smeared by 0.1 eV, and their lifetimes, which would smooth peaks and dips, are left out.", "A reflectance is a flat surface's at normal incidence, and the colour is that of its mirror reflection in daylight. They and ε are means over polarisations. The film is free-standing and has that mean ε, and the sunlight is AM1.5G. The sphere is far smaller than the wavelength, and a value for a range is a mean over photon energy. The dip is the lowest clear local minimum from 390 to 750 nm, and its place is only rough.", "The lowest plasmon is taken as the first energy at which ε₁ rises through zero with an ε₂ under 2, or under 5 if that zero is sharp. The strongest peak of energy loss can lie far higher."], "values": {"unscreened_plasma_energy_of_free_electrons_eV": 2.99, "least_unscreened_plasma_energy_over_polarisations_eV": 2.56, "polarisation_of_plasmon_and_onset": "in the direction in which the crystal conducts best", "lowest_plasmon_eV": 1.04, "interband_onset_eV": null, "width_of_clear_window_above_plasmon_eV": 0.39, "reflectance_percent": {"450 nm": 29, "550 nm": 31, "633 nm": 31, "650 nm": 31}, "permittivity_at_633_nm": {"ε1": 9.4, "ε2": 5.8}, "dip_in_reflectance": {"wavelength_nm": 410, "reflectance_percent": 26}, "interband_ε2": {"0.5 eV": 3.2, "0.75 eV": 0.62, "1 eV": 0.44, "1.25 eV": 0.41, "1.5 eV": 0.93, "2 eV": 5.9, "3 eV": 5.3, "5 eV": 8.1}, "colour_CIELAB": {"L*": 62, "a*": -2, "b*": 3, "C*": 3}, "sunlight_absorbed_by_an_opaque_piece_percent": 68, "daylight_through_a_10_nm_film_percent": 50, "width_of_hyperbolic_range_eV": 0.0, "absorption_of_a_small_sphere_in_water_um2_per_um3": {"400 to 700 nm": 10, "700 to 1350 nm": 4.5}, "mean_interband_ε2_from_800_to_2500_nm": 0.75}, "structure": {"cell": {"a": 17.294, "b": 3.876, "c": 8.02, "beta": 104.98}, "sites": [["Y", "4i", 0.1696, 0, 0.1228], ["Y", "4i", 0.1787, 0, 0.5596], ["Y", "4i", 0.4806, 0, 0.7432], ["C", "4i", 0.33, 0, 0.6621], ["As", "2a", 0, 0, 0], ["Se", "2c", 0, 0, 0.5], ["Se", "4i", 0.3378, 0, 0.1677]], "relaxed_in": "r²SCAN", "starting_structure": "a calculated one from the Alexandria database"}, "ground_state": {"method": "r²SCAN", "program": "dft", "energy_above_hull_meV_per_atom": 15, "magnetic_order": "none"}, "notes_on_the_results": {"notes": ["The free electrons' plasma energy is 2.99 eV (3.3 along b, 3.0 at 42° from c and 2.6 at 27° from a). The plasmon is given for light polarised in the direction in which the crystal conducts best. With the transitions between bands, the lowest plasmon lies at 1.04 eV, where that polarisation's ε₁ rises through zero and ε₂, with the free electrons' part, is 1.2.", "Up to 8 eV, the mean ε₂ of the transitions between bands has local peaks of 7.0 at 2.5 eV and 9.3 at 5.8 eV. For light polarised in the direction in which the crystal conducts best, the ε₂ of the transitions between bands is already over 1 at 0.3 eV, the lowest energy that is looked at, so no onset is given. But it falls under 1 higher up. Counting only energies below 5 eV, it stays there longest from 0.40 eV, and that stretch ends at 1.43 eV. It stays under 1 from the plasmon up to 1.43 eV, which is a clear window of 0.39 eV.", "Between 0.5 and 5 eV, a small sphere of it in water absorbs with its most prominent peak at 0.86 eV, where its cross-section for each volume is 40 μm² per μm³ and ε is −2.7 + 1.5i for the polarisation that absorbs most. The sphere's plasmon needs ε₁ near −3.5 and a small ε₂.", "From 6.48 eV to 7.19 eV, ε₁ is negative for one polarisation and positive for another, and that is the widest of several such stretches. But to count as hyperbolic it has to be larger in size than ε₂ in both, and no such range is 0.05 eV wide. Within that stretch it comes nearest at 6.89 eV, where ε is −0.81 + 7.8i at 40° from c and 0.85 + 8.1i at 25° from a."]}, "run_times": {"this_property": ["r²SCAN single point with independent-particle optics (12 atoms, 270 k-points, 174 bands, k·p interpolation between the k-points): 70 s on 16 vCPUs (AMD EPYC)."]}}